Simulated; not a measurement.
{"formula": "ScFe5", "space_group": "F-43m", "property": "electric field gradients and quadrupole couplings", "method": {"name": "r²SCAN", "program": "dft", "known_error": "In our tests on 74 crystals, none a known magnet or with a U, 83 quadrupole couplings lay typically 10% from the measured ones, but small ones can be far off, and in four salts with nearly degenerate d orbitals Fe's Mössbauer splittings were mostly 1.6 to 3 times too large."}, "notes": ["The gradients are for atoms at rest. Vzz is the tensor's principal value of largest size. A site's number counts its element's sites in the structure's order.", "The gradients are those of the magnetic state, whose order, uneven filling of the orbitals or slight distortion can give a site a gradient or an asymmetry that the structure's symmetry forbids. Where it makes a site's atoms differ, the largest is given.", "The remaining notes are on the crystal's structure and ground state.", "r²SCAN puts the magnetic metals Cr, Fe and Co too low in energy beside many of their compounds, so one that has been made can seem unstable, most of all where that element is among its competing phases.", "r²SCAN can give a metal moments that are too large, or that the real one lacks, and can choose the wrong order."], "caution": "The crystal's structure or ground state is in some doubt; see the notes after the results.", "values": {"sites": {"Sc": {"Vzz_1e21_V_per_m2": 0.0}, "Fe1": {"Vzz_1e21_V_per_m2": 0.0}, "Fe2": {"Vzz_1e21_V_per_m2": -5.26, "asymmetry": 0.0, "Vzz_axis": "along ⟨111⟩"}}}, "structure": {"cell": {"a": 6.834}, "sites": [["Sc", "4a", 0, 0, 0], ["Fe", "4c", 0.25, 0.25, 0.25], ["Fe", "16e", 0.6248, 0.6248, 0.6248]], "relaxed_in": "r²SCAN", "starting_structure": "a calculated one from the Alexandria database"}, "ground_state": {"method": "r²SCAN", "program": "dft", "energy_above_hull_meV_per_atom": 42, "magnetic_order": "ferrimagnetic"}, "notes_on_the_results": {"notes": ["By Löwdin's projections, Fe2's d orbitals hold 6.83 electrons, and dxy + dx²−y² − (dxz + dyz)/2 − dz² is −0.10, with z along the axis of Vzz. These counts move charge from anions to cations, so they compare only between sites with like neighbours, and to about 0.03 electron. A positive imbalance makes Vzz more positive, but uneven p orbitals, which aren't counted, often outweigh it.", "The remaining notes are on the crystal's structure and ground state.", "Learned potentials relaxed some other structures of this formula and put them higher, and DFT didn't calculate them, so one may still be lower."]}, "run_times": {"this_property": ["r²SCAN single point with electric field gradients (6 atoms, 17×17×17 k-mesh, spin-polarised): 37 s on 16 vCPUs (AMD EPYC).", "r²SCAN single point with electric field gradients (6 atoms, 13×13×13 k-mesh, spin-polarised): 74 s on 4 vCPUs (AMD EPYC).", "r²SCAN single point (6 atoms, 10×10×10 k-mesh, spin-polarised): 43 s on 4 vCPUs (AMD EPYC).", "Together these used 18 vCPU-minutes."]}}